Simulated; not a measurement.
{"formula": "Ti3VGa2", "space_group": "Cmmm", "property": "magnetic ordering temperature, exchange couplings and magnons", "method": {"name": "r²SCAN linear response, with a classical Monte Carlo", "program": "The DFT code and UppASD 6.0.2"}, "notes": ["The spins are turned slightly, with all the electrons free to relax, and the energy is mapped on E = −Σ J e·e over pairs of unit vectors, so a positive J favours parallel spins.", "The Curie–Weiss temperature is much rougher than an ordering temperature, and can have the wrong sign where couplings compete.", "A coupling's neighbours are the number of such pairs that an atom of its first site has, on average.", "An element's sites are numbered as they come in the structure.", "The remaining notes are on the crystal's structure and ground state.", "r²SCAN can give a metal moments that are too large, or that the real one lacks, and can choose the wrong order."], "caution": "Some of these results are doubtful; see the notes after them.", "values": {"curie_temperature_K": 269, "mean_field_temperature_K": 309, "curie_weiss_temperature_K": 309, "model_keeps_the_order": true, "magnon_bandwidth_meV": 144, "mean_spins_by_hirshfeld_partitioning_μB": {"V": 1.58}, "chief_couplings": [{"pair": "V–V", "distance_Å": 3.49, "neighbours": 2, "J_meV": 5.4}, {"pair": "V–V", "distance_Å": 4.17, "neighbours": 2, "J_meV": 10.7}, {"pair": "V–V", "distance_Å": 6.75, "neighbours": 4, "J_meV": 1.7}, {"pair": "V–V", "distance_Å": 6.99, "neighbours": 2, "J_meV": 5.1}, {"pair": "V–V", "distance_Å": 8.35, "neighbours": 2, "J_meV": 3.8}, {"pair": "V–V", "distance_Å": 9.05, "neighbours": 4, "J_meV": 1.9}]}, "structure": {"cell": {"a": 4.175, "b": 12.844, "c": 3.493}, "sites": [["Ti", "2a", 0, 0, 0], ["Ti", "4i", 0, 0.3303, 0], ["V", "2c", 0.5, 0, 0.5], ["Ga", "4j", 0, 0.1561, 0.5]], "relaxed_in": "r²SCAN", "starting_structure": "a calculated one from the Alexandria database"}, "ground_state": {"method": "r²SCAN", "program": "dft", "energy_above_hull_meV_per_atom": 36, "magnetic_order": "ferromagnetic"}, "notes_on_the_results": {"notes": ["In this calculation it is a metal. The moment on Ti2 (0.43 μB) counts as induced, and not as a spin. Induced moments are by Hirshfeld's partitioning. The spins of V are given the atoms' own moments, by Hirshfeld's partitioning, since the DFT code's figure for the moment that turns with each is much smaller, or of the other sign. The magnons depend on that choice, and are rough.", "All of one atom's couplings add up to: V +79.8 meV. The model fades them out between 12 and 24 Å, and each sum is of the faded ones, though the chief couplings are given whole.", "In the model this order is stable against every small turn, so no spiral, canting or other order lies lower.", "The magnons are from linear spin-wave theory without anisotropy, and the stiffness D of ħω = Dq² is 2160 meV Å², the geometric mean of three principal values that run from 1300 to 3200. That is an exchange stiffness A of 5.6 pJ/m. The stiffness is for the crystal's own net moment, which is 0.38 times the sum of the model's spins. With the two so far apart, neither stiffness is given as a value. The higher magnons would be broadened by the electrons' spin flips.", "The response is on a k-mesh of 972 points, with a smearing of 0.1 eV.", "A metal's distant couplings converge slowly. In our test on 142 metals of up to 16 atoms, by the force theorem, a k-mesh 1.5 times as fine, with the couplings faded out by 36 Å, changed the mean-field temperature by a median 1%. It changed those stiffnesses and magnon speeds that we would give as values by a median 3%, and one in ten by over 14%, and it reversed the order's stability against small turns in 9 of the metals.", "The remaining notes are on the crystal's structure and ground state.", "The crystal lies 36 meV per atom above another structure of this formula, one built by analogy with a form of Ti₃NbAl₂, in space group P-3m1."]}, "run_times": {"this_property": ["r²SCAN single point (6 atoms, 200 k-points, spin-polarised, light settings): 7 s on 4 vCPUs (AMD EPYC).", "r²SCAN single point with exchange couplings (6 atoms, 972 k-points, spin-polarised): 22 min on 4 vCPUs (Intel Xeon).", "UppASD, classical Heisenberg Monte Carlo temperature scan with the model's ground state and spin waves (1 spin and 300 couplings per cell, supercells of some thousands of spins): 4.9 min on 2 vCPUs (AMD EPYC).", "Together these used 1.7 vCPU-hours."]}}